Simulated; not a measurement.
{"formula": "CeTcAsN", "space_group": "P4/nmm", "property": "plasma frequency and Fermi velocity", "method": {"name": "r²SCAN", "program": "The DFT code and BoltzTraP2 26.3.1", "known_error": "In our tests on 28 metals, its plasma frequencies missed the measured ones by 13% in the median and were mostly too high, most of all in the magnets Fe and FeSn, at 1.7 and 2.6 times the measured."}, "notes": ["BoltzTraP2 interpolated the bands from 360 irreducible k-points. The sums over the Fermi surface are at 300 K, without spin–orbit coupling. The plasma frequency is Drude's, unscreened. All electrons are taken to have one mean free path λ, which isn't calculated. Correlations that make electrons heavier are left out.", "These are the figures of the magnetic order that is given, and can change much with that order.", "Where Ce's 4f states lie at the Fermi level, their correlation can make the real velocity and plasma frequency far lower.", "The remaining notes are on the crystal's structure and ground state.", "r²SCAN leaves the 4f electron of trivalent Ce at the Fermi level, which can make an insulator a metal. A partly filled 4f shell has several states in r²SCAN, and a calculation can end in one that is up to 0.1 eV per atom above the lowest.", "r²SCAN can give a metal moments that are too large, or that the real one lacks, and can choose the wrong order."], "caution": "The crystal's structure or ground state is in some doubt; see the notes after the results.", "structure": {"origin_choice": 2, "cell": {"a": 3.983, "c": 8.816}, "sites": [["Ce", "2c", 0.25, 0.25, 0.3742], ["Tc", "2a", 0.75, 0.25, 0], ["As", "2c", 0.25, 0.25, 0.8291], ["N", "2b", 0.75, 0.25, 0.5]], "relaxed_in": "r²SCAN", "starting_structure": "a calculated one from the Alexandria database"}, "values": {"plasma_frequency_eV": 2.55, "rms_fermi_velocity_1e5_m_per_s": 3.65, "resistivity_times_mean_free_path_1e-16_ohm_m2": 30.4, "lowest_plasma_frequency_eV": 0.52, "highest_plasma_frequency_eV": 3.1, "resistivity_times_mean_free_path_along_best_axis_1e-16_ohm_m2": 20.7, "resistivity_times_mean_free_path_along_worst_axis_1e-16_ohm_m2": 471, "spin_polarisation_of_current_percent": -4}, "ground_state": {"method": "r²SCAN", "program": "dft", "energy_above_hull_meV_per_atom": 3, "magnetic_order": "ferromagnetic", "kind_of_order_is_decided_in_this_method": false}, "notes_on_the_results": {"notes": ["The plasma frequency is 3.10 eV in the ab plane and 0.52 along c, with a root mean square of 2.55.", "The resistivity times λ is 20.7 × 10⁻¹⁶ Ω m² in the ab plane and 471 along c, with a harmonic mean of 30.4.", "The mean plasma frequency is 1.77 eV for the majority spin and 1.84 eV for the minority spin, which add in squares. In these sums the two spins have 0.20 and 0.12 states per eV and atom, with root-mean-square velocities of 3.20 and 4.29 × 10⁵ m/s. With one relaxation time, the current's spin polarisation is 4%, in favour of the minority spin.", "The remaining notes are on the crystal's structure and ground state.", "The magnetic order is undecided, since the lowest states are too close to rank with confidence."]}, "run_times": {"this_property": ["r²SCAN single point with band energies, 5 runs (8 atoms, 800 k-points, spin-polarised): from 24 s (bands at 147 k-points) to 39 s (bands at 320 k-points) on 16 vCPUs, summing to 2.4 min.", "BoltzTraP2, band interpolation and Boltzmann transport, 3 runs (8 atoms): from 6 s (15 bands, 65 irreducible k-points) to 10 s (14 bands, 360 irreducible k-points) on 4 vCPUs (AMD EPYC), summing to 23 s.", "Together these used 39 vCPU-minutes."]}}